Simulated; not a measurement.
{"formula": "CaAgScF6", "space_group": "P4_2nm", "property": "relaxed structure and formation energy", "method": {"name": "r²SCAN", "program": "dft", "known_error": "On oxides and halides in our tests, it missed measured formation enthalpies by 0.07 eV per atom and volumes by 1% on average. Its competing phases and elements may have used any of our builds. Put on one zero, their energies agreed within 0.13 meV per atom in nine of ten, but about one magnetic run in fifty ended in another state."}, "notes": ["A learned potential took the relaxation's first steps, and DFT finished it. No distortion of lower symmetry was looked for, except any that an order of spins or orbitals brings, so the crystal may be unstable against one.", "The hull is built from a list of measured and predicted phases of these elements, in the same method. Most of those were relaxed by a learned potential and then loosely by DFT, which in a few left the potential's cell as it was.", "In our tests the cohesive energies of 22 transition metals missed by 0.4 eV per atom on average, and a compound carries its elements' errors in proportion.", "A label such as F1 counts that element's sites, in the structure's order.", "Our list of phases has no other structure of this formula, so none was compared.", "r²SCAN puts Cu's and Ag's filled d levels too high, so such a compound's gap is typically 1 to 2 eV too narrow, and can close."], "structure": {"cell": {"a": 5.17, "c": 10.36}, "sites": [["Ag", "2a", 0, 0, 0], ["Ca", "2a", 0, 0, 0.3291], ["Sc", "2a", 0, 0, 0.6652], ["F", "4c", 0.1759, 0.1759, 0.5127], ["F", "4c", 0.196, 0.196, 0.8029], ["F", "4c", 0.2245, 0.2245, 0.1786]], "relaxed_in": "r²SCAN", "before_relaxation": {"source": "a calculated one from the Alexandria database", "space_group": "P4_2nm", "cell": {"a": 5.24, "c": 10.496}, "sites": [["Ag", "2a", 0, 0, 0], ["Ca", "2a", 0, 0, 0.3285], ["Sc", "2a", 0, 0, 0.6651], ["F", "4c", 0.175, 0.175, 0.5123], ["F", "4c", 0.1968, 0.1968, 0.8012], ["F", "4c", 0.2256, 0.2256, 0.1796]]}}, "values": {"formation_energy_eV_per_atom": -3.528, "energy_above_hull_meV_per_atom": 41, "cohesive_energy_eV_per_atom": 5.11, "band_gap_eV": 3.61, "gap_is_direct": false, "least_direct_gap_eV": 3.77, "density_g_per_cm3": 3.68, "volume_Å3_per_atom": 15.38, "magnetic_order": "none", "dimensions_of_bonding": 3, "is_polar": true, "nearest_neighbours_Å": {"Sc–F": 2.02, "Ca–F": 2.24, "Ag–F": 2.37}, "neighbours": {"Ag": "6 F (2 at 2.37, 2 at 2.47 and 2 at 2.49 Å) [AgF₆ octahedron, angles 70 to 103°]", "Ca": "6 F (2 at 2.24, 2 at 2.26 and 2 at 2.30 Å) [CaF₆ octahedron, angles 68 to 99°]", "Sc": "6 F (4 at 2.02 and 2 at 2.04 Å) [ScF₆ octahedron, angles 78 to 96°]", "F1": "1 Sc at 2.04 Å, 1 Ca at 2.30 Å and 1 Ag at 2.37 Å", "F2": "1 Sc at 2.02 Å, 1 Ca at 2.24 Å and 1 Ag at 2.49 Å", "F3": "1 Sc at 2.02 Å, 1 Ca at 2.26 Å and 1 Ag at 2.47 Å"}, "shortest_distances_of_other_pairs_Å": {"Ag–Ca": 3.41, "Ag–Sc": 3.47, "Ca–Sc": 3.48}, "lowest_mixture_of_other_formulas": [{"formula": "Ag2ScF5", "space_group": "Pnma", "share_of_atoms": 0.444, "formation_energy_eV_per_atom": -2.72, "structure_is_by_analogy": true}, {"formula": "CaF2", "space_group": "Fm-3m", "share_of_atoms": 0.333, "formation_energy_eV_per_atom": -4.245, "structure_is_from": "the Materials Project"}, {"formula": "ScF3", "space_group": "Pm-3m", "share_of_atoms": 0.222, "formation_energy_eV_per_atom": -4.256, "structure_is_from": "the Materials Project"}], "energy_above_that_mixture_meV_per_atom": 41}, "notes_on_the_results": {"notes": ["Through its 6 F, Ag shares edges with 1 Ca and 1 Sc, and corners with 4 Ca and 4 Sc. Through its 6 F, Ca shares edges with 1 Ag and 1 Sc, and corners with 4 Ag and 4 Sc. Through its 6 F, Sc shares edges with 1 Ag and 1 Ca, and corners with 4 Ag and 4 Ca.", "The formation energy is relative to fcc Ag, fcc Ca, hcp Sc (ferromagnetic in r²SCAN, unlike the real metal; the moments lower that metal by about 40 meV per Sc atom) and F₂ molecules.", "No moments survive from a start with parallel spins.", "The band gap is indirect, from R to Γ. The least direct gap lies at Γ."]}, "run_times": {"relaxation_and_ground_state": ["The learned potential PET-MAD, first guess at the structure, which DFT may not use (18 atoms): 11 s on 4 vCPUs (AMD EPYC).", "r²SCAN single point, 2 runs (18 atoms): 24 s (75 k-points, spin-polarised) and 31 s (150 k-points) on 4 vCPUs (AMD EPYC).", "r²SCAN relaxation (18 atoms, 75 k-points, 4 steps): 12 s on 16 vCPUs (AMD EPYC).", "r²SCAN single point with band energies (18 atoms, 75 k-points, bands at 44 k-points): 11 s on 16 vCPUs (AMD EPYC).", "r²SCAN single point with band energies (18 atoms, 75 k-points, bands at 15 k-points): 20 s on 4 vCPUs (AMD EPYC).", "Together these used 12 vCPU-minutes."]}}